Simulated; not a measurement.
{"subject": "InGaZnO₄ with Sn on 11.1% of the Ga sites (1.4×10²¹ cm⁻³)", "series": ["Dopants on 11.1% of the Ga sites of InGaZnO₄ (1.4×10²¹ cm⁻³)", "Sn on Ga in InGaZnO₄"], "host": {"name": "InGaZnO₄", "space_group": "R3m", "conventional_vectors_ang": {"a": [-1.655, 2.867, 0.0], "b": [3.311, 0.0, 0.0], "c": [0.0, 0.0, -25.765]}, "about": "Its lattice was relaxed beforehand in our DFT code, with r²SCAN. It's a crystal with its Ga and Zn in separate layers. Real IGZO has those mixed, and in transistors is mostly amorphous.", "conduction_edge_at": "Γ", "valence_edge_at": "0.33 of the way from Γ to Z"}, "cell": {"about": "One neutral dopant in a periodic cell with the undoped lattice, so the dopants form an ordered array, all of them substitutional, with no pairs, clusters or compensating defects. It doesn't show whether so much can be dissolved, or how much of it would be active in a real sample. In particular, one neutral dopant can't form a negative DX centre by taking another's electron.", "formula": "Zn9In9Ga8O36Sn", "nearest_dopants_apart_ang": 9.9, "vectors_ang": [[-4.966, 8.601, 0.0], [9.932, 0.0, 0.0], [4.966, -0.956, -8.588]]}, "structure": {"method": "r²SCAN in VASP 6.6.1 (our patched build), on a k-mesh of 3×3×3, through Γ, with our own optimiser. PBEsol first relaxed 6 starts with no symmetry in a cell of 63 atoms: the dopant on its site, with its neighbours moved out or in, with a bond broken in either of two ways, and shaken. r²SCAN then relaxed the lowest few there, each with the symmetry that it nearly had, and the best once more with no symmetry and a bond stretched. A form with less symmetry is taken only if it's lower by about 0.03 eV. In r²SCAN, a dopant whose valence differs from the replaced atom's began with a moment, and unless one is given lost it, or was lower without it. A hybrid's own relaxation, which wasn't run, might trap a carrier that this leaves free.", "site": "Ga site, beside 5 O", "point_group": "m", "dopant's_move_ang": 0.02, "bonds_ang": ["O 1.998", "O 1.999", "O 1.999", "O 2.023", "O 2.042"], "the_replaced_atom's_bonds_ang": ["O 1.911", "O 1.911", "O 1.911", "O 1.954", "O 1.971"], "atoms_near_the_dopant_ang": ["Sn 0.000 0.000 0.000", "O 0.000 -1.998 -0.016", "O -1.730 1.002 -0.015", "O 1.730 1.002 -0.015", "O 0.000 -0.001 2.023", "O 0.000 0.000 -2.042", "Zn -1.704 0.993 -2.555", "Zn 1.704 0.993 -2.555", "Zn 0.000 -1.972 -2.568", "Ga 1.686 -2.895 0.019", "Ga -1.686 -2.895 0.019", "Ga 3.351 -0.012 0.019", "Ga -3.351 -0.012 0.019", "Ga -1.664 2.912 0.023", "Ga 1.664 2.912 0.023", "In -1.673 0.968 3.094", "In 1.673 0.968 3.094", "In 0.000 -1.934 3.108", "O 3.316 -1.914 -0.004", "O -3.316 -1.914 -0.004", "O 0.000 3.830 -0.005", "O 1.647 -2.853 1.971", "O -1.647 -2.853 1.971", "O 3.300 0.002 1.969", "O -3.300 0.002 1.969", "O -1.647 2.860 1.972", "O 1.647 2.860 1.972", "O 3.312 -0.003 -1.956", "O -3.312 -0.003 -1.956", "O 1.659 -2.868 -1.954", "O -1.659 -2.868 -1.954", "O -1.656 2.877 -1.951", "O 1.656 2.877 -1.951"], "notes": ["This cell's shape keeps only a mirror of the crystal's symmetry."]}, "lattice_strain": {"method": "r²SCAN in VASP 6.6.1 (our patched build): the doped cell's stress, less the undoped cell's and corrected for the plane waves' cutoff and the forces left on its atoms, over the host's stiffness. This is the strain that would free the cell, to first order, averaged over the dopant's orientations. It includes the free carriers' own effect. The bands below are at the undoped lattice, and the gap's further change is the undoped host's under this strain, in r²SCAN.", "known_error": "Against measured lattices, for 17 dopants in Si, Ge, diamond, GaAs, GaSb and two oxides, the median error in the strain over the dopants' density was 0.25 Å³, or 9%, with every sign right, which passed our check. In those oxides, Nb's in SrTiO₃ was 1% too large, and Sn's in In₂O₃ 37% too small. It has no layered host.", "mean_linear_strain_percent": 0.553, "by_axis_percent": {"across c": 0.64, "along c": 0.379}, "linear_strain_over_the_dopants'_density_ang3": 4.06, "gap's_further_change_eV": -0.06}, "bands": {"method": "Each method is a self-consistent run in VASP 6.6.1 (our patched build) on the structure above, with a Gaussian smearing of 0.08 eV and no spin–orbit coupling. Our own script unfolds its orbitals by projecting them on the host's Bloch states. A doped cell's band edge is where most of the weight of the host's edge state has gone, so the dopant's own states may lie in the gap beyond it. Where the dopant splits degenerate states, an edge or valley is the mean of those that fold onto one k-point of the cell. Changes are from the same cell with no dopant, and an edge's own shift is against the mean potential at the cores of the host's atoms beyond the dopant's neighbours. A share on an atom is that of the weight within all the atoms' spheres. Carriers count as free where over half of their orbital (or 35%, if that gives a whole number of them) lies on the host's few states nearest the edge, or nearly all on its nearest dozen, and the edge itself holds some. Two filled orbitals that share one such state evenly count as one. The plane waves reach 430 eV, with the PAW files Ga_d_GW, In_d_GW, O_GW, Sn_d and Zn_GW. The undoped host's Fermi surface for that many carriers comes from fine k-meshes of its primitive cell, in the same method, at 0 K, and gives the rigid bands' values. The unfolded band's shift and slope at one pair of k-points then give the values with the dopant, and those with the same carriers in a uniform background in its place. Those points lie away from the array's Bragg planes, on HSE06's surface for the nearest of 0.5, 1, 2 or 3 carriers in the cell. An ordered array also slows an orbital just by mixing in the host's states that it folds nearby, as a random alloy wouldn't. So the slope is divided by that which the same mixture of up to 14 of the nearest would have in the rigid bands. The Fermi level and the edges keep the array's repulsion between those states, except among nearly level ones, whose mean is taken. The optical mass is ne²/ε₀ωp², with ωp unscreened, so a measured plasma edge lies lower by about √ε∞. It has no enhancement by phonons. None of these functionals has the carriers' dynamical screening, which narrows a real doped crystal's gap, and only the hybrid has part of their exchange. The absorption edge is the lowest vertical transition that the carriers don't block, whether or not it's allowed, with no excitons or band tails. The band that holds no carriers is taken to shift as its edge does. The array folds host states near the conduction edge onto each other, and the dopant's self-consistent potential mixes them. The scattering potential is the root-mean-square matrix element between those that first become nearly level, about 1.51 eV from the edge and 0.73 Å⁻¹ apart, times the cell's volume. Where a second band is nearly level at the same wavevector, the mean includes the element with it too, which may be zero by symmetry. In the Born approximation the rate of scattering between them goes as its square. It isn't a mobility, and says nothing of scattering between other states. It's left out where the dopant mixes them strongly with further levels.", "known_error": "The masses missed our check against measured plasma energies: for 10 pairs of host and dopant, HSE06's median error was 32%, and the meta-GGAs' 19 to 34%. In HSE06, Mo in In₂O₃ got no mass, and counts as a miss. P in Ge was within 1%, Sn in In₂O₃ about 10% too light, C in GaAs 45% too heavy, and Nb in SrTiO₃ 65% too light. Two labs' masses for Al in ZnO themselves differ by a factor of 1.8. The rise of the absorption edge, or of the Fermi level over the valence edge, missed our check: for 10 donors in oxides and GaN, HSE06's was always above the measured one, by a median of 0.24 eV, or 82%, and the meta-GGAs' by 0.23 to 0.29 eV. It had the right order in 39 of the 41 pairs of one lab's samples that differ by over 0.05 eV. The gap's narrowing by carriers missed our check: for Si in β-Ga₂O₃ and Zn in GaAs, HSE06 gave only about 12% of that inferred from measurements, and the meta-GGAs about 5%. In our tests on F in ZnO and Al in Si, a cutoff of 620 eV with finer grids moved the meta-GGAs' change of gap, Fermi level and mass by at most 1%. For Al in 54 atoms of Si, a finer k-mesh moved HSE06's by 3%, 1% and under 1%. The array's shape matters. For 147 dopants in two shapes of cell, scaled to one concentration, r²SCAN's change of gap differed by a median of 0.012 eV (28% of it), and for one in ten by over 0.04 eV, or more than its own size. Between two shapes of cell, for 120 donors and acceptors in r²SCAN, the dopant's effect on the Fermi level differed by a median of 0.006 eV (2% of its depth), and for one in ten by over 0.04 eV (9%). Its effect on the mass differed by under 4% of the mass for nine in ten.", "HSE06, a screened hybrid": {"k_mesh": "2×2×2, shifted off Γ", "spin": "It was run without spin.", "outcome": "Each dopant gives 1 free electron to the host's conduction band, or 1.4×10²¹ cm⁻³.", "undoped_gap_eV": 2.995, "gap_change_eV": -0.288, "conduction_edge": {"shift_eV": -0.33, "weight_kept_percent": 98, "on_the_dopant_percent": 5.8}, "valence_edge": {"shift_eV": -0.042, "weight_kept_percent": 96, "on_the_dopant_percent": 0.1}, "free_electrons": {"with_the_dopant": {"fermi_level_above_the_conduction_edge_eV": 1.319, "fermi_level_above_the_valence_edge_eV": 4.026, "absorption_edge's_rise_eV": 1.04, "optical_mass_in_electron_masses": 0.446, "unscreened_plasma_energy_eV": 2.05}, "undoped_in_a_uniform_background": {"gap_change_eV": -0.13, "fermi_level_above_the_conduction_edge_eV": 1.374, "absorption_edge's_rise_eV": 1.253, "optical_mass_in_electron_masses": 0.441, "unscreened_plasma_energy_eV": 2.06}, "undoped_with_rigid_bands": {"fermi_level_above_the_conduction_edge_eV": 1.329, "absorption_edge's_rise_eV": 1.338, "optical_mass_in_electron_masses": 0.453, "optical_mass_by_axis": {"across c": 0.424, "along c": 0.526}, "unscreened_plasma_energy_eV": 2.04, "states_at_the_fermi_level_per_eV_cm3": 2e+21}}, "band_at_the_fermi_surface": {"slope_over_the_undoped_band's": 1.02, "with_only_the_seven_nearest_put_down_to_the_array": 1.01, "with_the_array's_own_slowing": 0.93, "weight_kept_percent": 90, "on_the_dopant_percent": 8.8, "mostly_in_its_shell": "s", "on_the_replaced_atom_when_undoped_percent": 1.8}, "scattering_potential_for_electrons_eV_ang3": 140.0}, "r²SCAN, a meta-GGA": {"k_mesh": "5×5×5, through Γ", "spin": "It was run without spin.", "outcome": "Each dopant gives 1 free electron to the host's conduction band, or 1.4×10²¹ cm⁻³.", "undoped_gap_eV": 1.749, "gap_change_eV": -0.147, "conduction_edge": {"shift_eV": -0.184, "weight_kept_percent": 98, "on_the_dopant_percent": 4.9}, "valence_edge": {"shift_eV": -0.037, "weight_kept_percent": 97, "on_the_dopant_percent": 0.1}, "free_electrons": {"with_the_dopant": {"fermi_level_above_the_conduction_edge_eV": 1.296, "fermi_level_above_the_valence_edge_eV": 2.898, "absorption_edge's_rise_eV": 1.158, "optical_mass_in_electron_masses": 0.47, "unscreened_plasma_energy_eV": 2.0}, "undoped_in_a_uniform_background": {"gap_change_eV": -0.002, "fermi_level_above_the_conduction_edge_eV": 1.344, "absorption_edge's_rise_eV": 1.351, "optical_mass_in_electron_masses": 0.463, "unscreened_plasma_energy_eV": 2.01}, "undoped_with_rigid_bands": {"fermi_level_above_the_conduction_edge_eV": 1.338, "absorption_edge's_rise_eV": 1.346, "optical_mass_in_electron_masses": 0.464, "optical_mass_by_axis": {"across c": 0.444, "along c": 0.512}, "unscreened_plasma_energy_eV": 2.01, "states_at_the_fermi_level_per_eV_cm3": 2.1e+21}}, "band_at_the_fermi_surface": {"slope_over_the_undoped_band's": 0.99, "with_only_the_seven_nearest_put_down_to_the_array": 0.98, "with_the_array's_own_slowing": 0.91, "weight_kept_percent": 90, "on_the_dopant_percent": 7.5, "mostly_in_its_shell": "s", "on_the_replaced_atom_when_undoped_percent": 1.8}, "scattering_potential_for_electrons_eV_ang3": 120.0}, "TASK, a meta-GGA made for band gaps": {"k_mesh": "5×5×5, through Γ", "spin": "It was run without spin.", "outcome": "Each dopant gives 1 free electron to the host's conduction band, or 1.4×10²¹ cm⁻³.", "undoped_gap_eV": 2.672, "gap_change_eV": -0.228, "conduction_edge": {"shift_eV": -0.265, "weight_kept_percent": 97, "on_the_dopant_percent": 6.3}, "valence_edge": {"shift_eV": -0.038, "weight_kept_percent": 97, "on_the_dopant_percent": 0.1}, "free_electrons": {"with_the_dopant": {"fermi_level_above_the_conduction_edge_eV": 1.177, "fermi_level_above_the_valence_edge_eV": 3.62, "absorption_edge's_rise_eV": 0.96, "optical_mass_in_electron_masses": 0.482, "unscreened_plasma_energy_eV": 1.98}, "undoped_in_a_uniform_background": {"gap_change_eV": -0.034, "fermi_level_above_the_conduction_edge_eV": 1.262, "absorption_edge's_rise_eV": 1.239, "optical_mass_in_electron_masses": 0.47, "unscreened_plasma_energy_eV": 2.0}, "undoped_with_rigid_bands": {"fermi_level_above_the_conduction_edge_eV": 1.249, "absorption_edge's_rise_eV": 1.26, "optical_mass_in_electron_masses": 0.474, "optical_mass_by_axis": {"across c": 0.443, "along c": 0.549}, "unscreened_plasma_energy_eV": 1.99, "states_at_the_fermi_level_per_eV_cm3": 2.1e+21}}, "band_at_the_fermi_surface": {"slope_over_the_undoped_band's": 0.98, "with_only_the_seven_nearest_put_down_to_the_array": 0.97, "with_the_array's_own_slowing": 0.84, "weight_kept_percent": 83, "on_the_dopant_percent": 11.0, "mostly_in_its_shell": "s", "on_the_replaced_atom_when_undoped_percent": 2.1}, "scattering_potential_for_electrons_eV_ang3": 160.0}, "LAK, a meta-GGA made for gaps and bonding": {"k_mesh": "5×5×5, through Γ", "spin": "It was run without spin.", "outcome": "Each dopant gives 1 free electron to the host's conduction band, or 1.4×10²¹ cm⁻³.", "undoped_gap_eV": 1.981, "gap_change_eV": -0.128, "conduction_edge": {"shift_eV": -0.166, "weight_kept_percent": 98, "on_the_dopant_percent": 5.3}, "valence_edge": {"shift_eV": -0.038, "weight_kept_percent": 97, "on_the_dopant_percent": 0.1}, "free_electrons": {"with_the_dopant": {"fermi_level_above_the_conduction_edge_eV": 1.266, "fermi_level_above_the_valence_edge_eV": 3.119, "absorption_edge's_rise_eV": 1.146, "optical_mass_in_electron_masses": 0.469, "unscreened_plasma_energy_eV": 2.0}, "undoped_in_a_uniform_background": {"gap_change_eV": 0.017, "fermi_level_above_the_conduction_edge_eV": 1.312, "absorption_edge's_rise_eV": 1.337, "optical_mass_in_electron_masses": 0.463, "unscreened_plasma_energy_eV": 2.02}, "undoped_with_rigid_bands": {"fermi_level_above_the_conduction_edge_eV": 1.309, "absorption_edge's_rise_eV": 1.317, "optical_mass_in_electron_masses": 0.464, "optical_mass_by_axis": {"across c": 0.443, "along c": 0.511}, "unscreened_plasma_energy_eV": 2.01, "states_at_the_fermi_level_per_eV_cm3": 2.1e+21}}, "band_at_the_fermi_surface": {"slope_over_the_undoped_band's": 0.99, "with_only_the_seven_nearest_put_down_to_the_array": 0.98, "with_the_array's_own_slowing": 0.91, "weight_kept_percent": 91, "on_the_dopant_percent": 8.0, "mostly_in_its_shell": "s", "on_the_replaced_atom_when_undoped_percent": 1.9}, "scattering_potential_for_electrons_eV_ang3": 110.0}, "agreement": "The methods agree on the number of free carriers. At the undoped lattice the gap narrows in HSE06, r²SCAN, TASK and LAK. Against the rigid bands', the optical mass changes by no more than 8% in HSE06, r²SCAN, TASK and LAK."}, "run_times": ["PBEsol relaxation of a doped cell in VASP, 6 runs (63 atoms): 180 to 558 s each on 8 vCPUs (AMD EPYC).", "r²SCAN relaxation of a doped cell in VASP, 3 runs (63 atoms): 1,730 to 5,613 s each on 32 vCPUs (AMD EPYC).", "r²SCAN bands of the doped cell in VASP (63 atoms): 2,372 s on 32 vCPUs (AMD EPYC).", "r²SCAN stress of the doped cell in VASP (63 atoms): 4,621 s on 32 vCPUs (AMD EPYC).", "r²SCAN stress of the undoped cell in VASP (63 atoms): 3,792 s on 32 vCPUs (AMD EPYC).", "r²SCAN bands of the undoped cell in VASP (63 atoms): 2,263 s on 32 vCPUs (AMD EPYC).", "r²SCAN bands of the undoped cell with carriers in a uniform background in VASP (63 atoms): 2,370 s on 32 vCPUs (AMD EPYC).", "TASK bands of the doped cell in VASP (63 atoms): 10,616 s on 32 vCPUs (AMD EPYC).", "TASK bands of the undoped cell in VASP (63 atoms): 4,301 s on 32 vCPUs (AMD EPYC).", "TASK bands of the undoped cell with carriers in a uniform background in VASP (63 atoms): 6,111 s on 32 vCPUs (AMD EPYC).", "LAK bands of the doped cell in VASP (63 atoms): 1,440 s on 32 vCPUs (Intel Xeon).", "LAK bands of the undoped cell in VASP (63 atoms): 1,437 s on 32 vCPUs (Intel Xeon).", "LAK bands of the undoped cell with carriers in a uniform background in VASP (63 atoms): 2,678 s on 32 vCPUs (AMD EPYC).", "HSE06 bands of the doped cell in VASP (63 atoms): 5,441 s on 32 vCPUs (AMD EPYC).", "HSE06 bands of the undoped cell in VASP (63 atoms): 5,249 s on 32 vCPUs (AMD EPYC).", "HSE06 bands of the undoped cell with carriers in a uniform background in VASP (63 atoms): 11,354 s on 32 vCPUs (Intel Xeon)."]}